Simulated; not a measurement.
{"formula": "BaGeSb", "space_group": "P-6m2", "property": "plasma frequency and Fermi velocity", "method": {"name": "r²SCAN+rVV10", "program": "The DFT code and BoltzTraP2 26.3.1", "known_error": "In our tests on 28 metals, its plasma frequencies missed the measured ones by 13% in the median and were mostly too high, most of all in the magnets Fe and FeSn, at 1.7 and 2.6 times the measured."}, "notes": ["BoltzTraP2 interpolated the bands from 192 irreducible k-points. The sums over the Fermi surface are at 300 K, without spin–orbit coupling. The plasma frequency is Drude's, unscreened. All electrons are taken to have one mean free path λ, which isn't calculated. Correlations that make electrons heavier are left out."], "values": {"plasma_frequency_eV": 4.48, "rms_fermi_velocity_1e5_m_per_s": 7.77, "resistivity_times_mean_free_path_1e-16_ohm_m2": 19.8, "lowest_plasma_frequency_eV": 3.69, "highest_plasma_frequency_eV": 4.83, "resistivity_times_mean_free_path_along_best_axis_1e-16_ohm_m2": 17.7, "resistivity_times_mean_free_path_along_worst_axis_1e-16_ohm_m2": 26.1}, "structure": {"cell": {"a": 4.859, "c": 4.785}, "sites": [["Ba", "1a", 0, 0, 0], ["Ge", "1d", "1/3", "2/3", 0.5], ["Sb", "1f", "2/3", "1/3", 0.5]], "relaxed_in": "r²SCAN+rVV10", "starting_structure": "a calculated one from the Alexandria database"}, "ground_state": {"method": "r²SCAN+rVV10", "program": "dft", "energy_above_hull_meV_per_atom": 137, "magnetic_order": "none"}, "notes_on_the_results": {"notes": ["The plasma frequency is 4.83 eV in the ab plane and 3.69 along c, with a root mean square of 4.48. On their own k-mesh, these sums have 0.41 states per eV and atom at the Fermi level.", "The resistivity times λ is 17.7 × 10⁻¹⁶ Ω m² in the ab plane and 26.1 along c, with a harmonic mean of 19.8."]}, "run_times": {"this_property": ["r²SCAN+rVV10 single point with band energies, 3 runs (3 atoms, 8×8×8 k-mesh): from 12 s (bands at 84 k-points) to 17 s (bands at 320 k-points) on 4 vCPUs (AMD EPYC), summing to 41 s.", "BoltzTraP2, band interpolation and Boltzmann transport, 2 runs (3 atoms, 3 bands): 6 s (192 irreducible k-points) and 7 s (84 irreducible k-points) on 4 vCPUs (AMD EPYC).", "Together these used 3.6 vCPU-minutes."]}}